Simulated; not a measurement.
{"formula": "Ca2N2F", "space_group": "C2/c", "property": "Seebeck coefficient against doping and temperature", "of": {"carriers": "holes"}, "method": {"name": "Boltzmann equation at a constant relaxation time, on r²SCAN's bands with spin–orbit coupling", "program": "The DFT code and BoltzTraP2 26.3.1", "known_error": "In our tests on six undoped semimetals at 300 K, it had the wrong sign in four, and missed the measured coefficients by 9 to 177 μV/K. In later tests with the DFT code on ScAs and WSi₂, whose bands overlap by over 1 eV, it had the right signs, and missed their small coefficients by up to 7 μV/K. Our only test on a doped crystal whose bands overlap by over 0.1 eV in r²SCAN was Cu₃SbSe₄, which is really a semiconductor, and there it missed measured coefficients by up to 340 μV/K."}, "notes": ["Each mass is that of one parabolic band with as many holes and the same conductivity or Seebeck coefficient. Those are of the holes alone, and count the undoped crystal's own among them. The Seebeck mass is null where no such band was found.", "While one sign of carrier conducts, the coefficient depends on how the relaxation time changes with energy, and not on its length. The second set of values has scattering in proportion to the density of states, which in doped crystals missed measurements by more, nearly always falling short, and sometimes had the wrong sign. Among undoped semimetals it had the measured sign in CoSi, NbP, NbAs, TaAs and ScAs, but on r²SCAN's bands not in Fe₂VAl.", "Doping only moves the Fermi level in the static crystal's bands, which is crude at 10²¹ per cm³. Phonon drag and polarons are left out, and whether the crystal can be so doped or so heated isn't calculated."], "caution": "Some of these results are doubtful; see the notes after them.", "structure": {"cell": {"a": 12.488, "b": 4.065, "c": 6.13, "beta": 108.46}, "sites": [["Ca", "8f", 0.1397, 0.1736, 0.1146], ["N", "8f", 0.2186, 0.3738, 0.516], ["F", "4e", 0, 0.9319, 0.25]], "relaxed_in": "r²SCAN", "starting_structure": "a calculated one from the Alexandria database"}, "values": {"net_doping_per_cm3": [1e+18, 1e+19, 1e+20, 1e+21], "seebeck_coefficient_microvolt_per_K": {"300 K": [-1, -1, -1, -3], "600 K": [-2, -2, -2, -8], "900 K": [-3, -3, -4, -11]}, "seebeck_coefficient_with_scattering_by_density_of_states_microvolt_per_K": {"300 K": [5, 5, 5, 0], "600 K": [8, 8, 7, -2], "900 K": [9, 9, 8, -5]}, "seebeck_coefficient_by_axis_microvolt_per_K": {"best conducting": {"300 K": [0, 0, -1, -3], "600 K": [-1, -1, -2, -7], "900 K": [-2, -2, -3, -10]}, "second": {"300 K": [-1, -1, -1, -4], "600 K": [-3, -3, -4, -10], "900 K": [-4, -4, -5, -14]}, "third": {"300 K": [2, 2, 3, 3], "600 K": [1, 1, 2, 10], "900 K": [2, 2, 4, 21]}}, "conductivity_over_relaxation_time_1e18_per_ohm_m_s": {"300 K": [130, 130, 130, 130], "600 K": [130, 130, 130, 130], "900 K": [130, 130, 130, 120]}, "conductivity_over_relaxation_time_by_axis_1e18_per_ohm_m_s": {"best conducting": {"300 K": [270, 270, 270, 270], "600 K": [270, 270, 270, 260], "900 K": [260, 260, 260, 260]}, "second": {"300 K": [120, 120, 120, 120], "600 K": [120, 120, 120, 120], "900 K": [120, 120, 120, 110]}, "third": {"300 K": [1.9, 1.9, 1.9, 1.9], "600 K": [1.9, 1.9, 1.9, 2.0], "900 K": [2.1, 2.1, 2.1, 2.1]}}, "undoped_seebeck_coefficient_microvolt_per_K": {"300 K": -1, "600 K": -2, "900 K": -3}, "undoped_seebeck_coefficient_with_scattering_by_density_of_states_microvolt_per_K": {"300 K": 5, "600 K": 8, "900 K": 9}, "undoped_seebeck_coefficient_by_axis_microvolt_per_K": {"best conducting": {"300 K": 0, "600 K": -1, "900 K": -2}, "second": {"300 K": -1, "600 K": -3, "900 K": -4}, "third": {"300 K": 2, "600 K": 1, "900 K": 2}}, "undoped_conductivity_over_relaxation_time_1e18_per_ohm_m_s": {"300 K": 130, "600 K": 130, "900 K": 130}, "undoped_conductivity_over_relaxation_time_by_axis_1e18_per_ohm_m_s": {"best conducting": {"300 K": 270, "600 K": 270, "900 K": 260}, "second": {"300 K": 120, "600 K": 120, "900 K": 120}, "third": {"300 K": 1.9, "600 K": 1.9, "900 K": 2.1}}, "undoped_carriers_of_each_sign_per_cm3": {"300 K": 3.1e+21, "600 K": 3.1e+21, "900 K": 3.1e+21}, "fermi_level_below_the_valence_band_top_eV": {"300 K": [0.45, 0.45, 0.46, 0.52], "600 K": [0.46, 0.46, 0.46, 0.52], "900 K": [0.46, 0.46, 0.47, 0.52]}, "conductivity_mass_in_electron_masses": {"300 K": [1.2, 1.2, 1.2, 1.3], "600 K": [1.2, 1.2, 1.2, 1.3], "900 K": [1.3, 1.3, 1.3, 1.4]}, "seebeck_mass_in_electron_masses": {"300 K": [0.3, 0.3, null, null], "600 K": [0.29, 0.29, 0.27, null], "900 K": [0.3, 0.3, 0.28, 0.13]}, "overlap_of_these_bands_eV": 0.86}, "ground_state": {"method": "r²SCAN", "program": "dft", "energy_above_hull_meV_per_atom": 72, "magnetic_order": "none"}, "notes_on_the_results": {"notes": ["The undoped crystal's own electrons and holes change the coefficient by 10 μV/K or more up to 10²¹ per cm³ at 300 K, up to 10²¹ at 600 K and up to 10²¹ at 900 K, and the second set's often at heavier doping and lower temperature too. Those values, of which some even have their sign reversed, hang on the overlap, and on giving electrons and holes the same relaxation time. r²SCAN can close a real gap. HSE06 gives these bands no gap.", "The bands have an overlap of 0.86 eV, against an overlap of 0.77 eV without spin–orbit coupling. A narrow gap or an overlap can change much with the method, and these results with it.", "Within 0.3 eV of their top, the valence bands have maxima at a point near k = (0, 0.5, 0.5) (2 valleys). Here k is in the reciprocal axes of the conventional cell. Valleys with a barrier of under 15 meV between them count as one.", "BoltzTraP2 interpolated the bands from 609 k-points that symmetry leaves distinct, and misses further points in and around the overlap by about 7 meV.", "If the real crystal has a gap, even HSE06 may leave it too narrow or closed, since the structure was relaxed without one, which can move the bonds that set it.", "The undoped values hang on the overlap, and the coefficient above all on the assumption that electrons and holes have the same relaxation time. At 300, 600 and 900 K the two sets disagree even in its sign, so the bands alone don't settle it.", "The values without an axis are for grains of all orientations side by side. In so low a symmetry the axes are the conductivity's principal ones, which are found anew at each doping and temperature. It can conduct under 5% as well along the third as it does at best, so the coefficient there is of little use, and a few carriers of the other sign can set it.", "No doping that was calculated gives the coefficient the carriers' own sign, so they have no power factor."]}, "run_times": {"this_property": ["r²SCAN+SOC single point with band energies, 3 runs (10 atoms, 360 k-points): from 27 s (bands at 80 k-points) to 1.9 min (bands at 303 k-points) on 16 vCPUs (Intel Xeon), summing to 3.3 min.", "BoltzTraP2, band interpolation and Boltzmann transport (10 atoms, 5 bands, 609 irreducible k-points): 8 s on 4 vCPUs (AMD EPYC).", "BoltzTraP2, band interpolation and search for valleys (10 atoms, 5 bands, 609 irreducible k-points): 7 s on 4 vCPUs (AMD EPYC).", "Together these used 54 vCPU-minutes."]}}